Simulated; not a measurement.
{"formula": "V6CrPt", "space_group": "Amm2", "property": "magnetic ground state among collinear orders", "method": {"name": "r²SCAN", "program": "dft", "known_error": "On metals of V to Ni other than oxides and halides in our tests, it told rightly whether a magnet has a net moment or is an antiferromagnet in 82 of 96, made strong magnets' net moments 14% too large on average, and gave moments to 13 of 22 that have no magnetic order. Its competing phases and elements may have used any of our builds. Put on one zero, their energies agreed within 0.13 meV per atom in nine of ten, but about one magnetic run in fifty ended in another state."}, "notes": ["The moments are spins alone, and a site's is that within a sphere whose radius is about 0.4 of its atom's shortest bond.", "A label such as V1 counts that element's sites, in the structure's order.", "The values with spin–orbit coupling rest on a further run, with no atom moved and the spins started along c. All the others leave it out.", "The polarisation is averaged over about 0.1 eV.", "Moments that are too large can reverse the polarisation's sign, as they do in iron.", "r²SCAN puts the magnetic metals Cr, Fe and Co too low in energy beside many of their compounds, so one that has been made can seem unstable, most of all where that element is among its competing phases.", "In our tests r²SCAN made most magnetic metals' net moments too large, a few by over half. A weak moment can be several times too large, and even a large one may not be real."], "caution": "Some of these results are doubtful; see the notes after them.", "values": {"magnetic_order": "ferrimagnetic", "kind_of_order_is_decided_in_this_method": false, "net_moment_μB_per_formula_unit": 0.24, "magnetisation_T": 0.027, "site_moments_μB": {"V1": 0.12, "V2": -0.41, "V3": 0.18, "V4": -0.58, "Cr": 1.49}, "spin_polarisation_at_fermi_level_percent": 18, "with_spin_orbit": {"sizes_of_spin_moments_μB": {"V": {"from": 0.09, "to": 0.55}, "Cr": 1.49}, "net_spin_moment_μB_per_formula_unit": 0.36}, "without_it_on_the_same_k_points": {"sizes_of_spin_moments_μB": {"V": {"from": 0.09, "to": 0.56}, "Cr": 1.51}, "net_spin_moment_μB_per_formula_unit": 0.36}, "list_of_orders": [{"order": "spins opposed in all of the Cr–V4 pairs at 2.57 Å, none of the Cr–Cr pairs at 3.00 Å and all of the V4–V4 pairs at 4.19 Å", "energy_meV_per_magnetic_atom": -2.1}, {"order": "the ground state's order (spins opposed in all of the Cr–V4 pairs at 2.57 Å, none of the Cr–Cr pairs at 3.00 Å and none of the V4–V4 pairs at 4.19 Å)", "energy_meV_per_magnetic_atom": 0}, {"order": "spins opposed in all of the Cr–Cr pairs at 3.00 Å (no moment on V and 1.1 μB on Cr)", "energy_meV_per_magnetic_atom": 16.9}]}, "structure": {"cell": {"a": 3.001, "b": 8.426, "c": 8.381}, "sites": [["V", "2a", 0, 0, 0], ["V", "2b", 0.5, 0, 0.2435], ["V", "4d", 0, 0.2436, 0.2425], ["V", "4e", 0.5, 0.2471, 0.4926], ["Cr", "2a", 0, 0, 0.4825], ["Pt", "2b", 0.5, 0, 0.7444]], "relaxed_in": "r²SCAN", "starting_structure": "a calculated one from the Alexandria database"}, "ground_state": {"method": "r²SCAN", "program": "dft", "energy_above_hull_meV_per_atom": 82}, "notes_on_the_results": {"notes": ["Another order lies about as low in the rougher runs, and the net moment is small, so the kind of order isn't decided.", "By their coarse meshes of k-points, the list's energies can be several meV off.", "Spins are opposed in all of the Cr–V4 pairs at 2.57 Å and in none of the Cr–Cr pairs at 3.00 Å.", "No state is clearly lower than this one, of those found from 65 collinear starts. The list's distances and energies, per magnetic atom, are from rougher runs with fewer k-points, on the structure relaxed from parallel spins. With the two compared states relaxed and with the full k-points, the lowest of them lies 0.6 meV per magnetic atom below this state, which is too little to count. Some spins of a parallel start turned over by themselves, so there is no relaxed parallel state to compare with. The list leaves out the state without moments, which lies at +17.5. The atoms that count as magnetic here are 1/3 of the V and all of the Cr."]}}